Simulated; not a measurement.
{"formula": "ScPSe", "space_group": "Pnma", "property": "Bader charges", "method": {"name": "r²SCAN, with Bader's analysis of the density", "program": "our DFT code", "known_error": "In our tests on over 100 crystals, our DFT code's and VASP's mean charges of an element differed by 0.01 e in the median, and by about 0.3 e at most, in perchlorates, where our DFT code's match a calculation with all the electrons."}, "notes": ["A Bader charge is not an oxidation state: in a salt it's usually smaller, and in an alloy it also counts how the atoms share the space.", "Our own script averages the atoms' charges, and gives any maximum of the density on a bond between two like atoms of a non-metal or metalloid to those atoms.", "Electrons between the atoms, as in an electride, count as an atom's unless the density has a maximum there."], "caution": "The crystal's structure or ground state is in some doubt; see the notes after the results.", "structure": {"cell": {"a": 6.842, "b": 3.602, "c": 8.954}, "sites": [["Sc", "4c", 0.2239, 0.25, 0.1641], ["P", "4c", 0.0933, 0.25, 0.4618], ["Se", "4c", 0.0812, 0.25, 0.8503]], "relaxed_in": "r²SCAN", "starting_structure": "a calculated one from the Alexandria database"}, "values": {"mean_charges_e": {"Sc": 1.72, "P": -0.61, "Se": -1.11}, "mean_basin_volumes_Å3": {"Sc": 10.5, "P": 19.4, "Se": 25.3}}, "ground_state": {"method": "r²SCAN", "program": "our DFT code", "energy_above_hull_meV_per_atom": 71, "magnetic_order": "none"}, "notes_on_the_results": {"notes": ["The remaining notes are on the crystal's structure and ground state.", "The ground state's bands, in r²SCAN, touch or overlap only slightly, and that functional can close a real gap."]}, "run_times": {"this_property": ["Our DFT code, r²SCAN single point with Bader charges (12 atoms, 400 k-points): 42 s on 4 vCPUs (AMD EPYC)."]}}